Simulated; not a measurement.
{"formula": "Mg3Zr12Zn", "space_group": "P4/mmm", "property": "relaxed structure and formation energy", "method": {"name": "r²SCAN", "program": "dft", "known_error": "On alloys and other crystals with few anions or none in our tests, it missed measured formation enthalpies by 0.05 eV per atom and volumes by 1.5% on average. Its competing phases and elements may have used any of our builds. Put on one zero, their energies agreed within 0.13 meV per atom in nine of ten, but about one magnetic run in fifty ended in another state."}, "notes": ["A learned potential took the relaxation's first steps, and DFT finished it. No distortion of lower symmetry was looked for, except any that an order of spins or orbitals brings, so the crystal may be unstable against one.", "The hull is built from a list of measured and predicted phases of these elements, in the same method. Most of those were relaxed by a learned potential and then loosely by DFT, which in a few left the potential's cell as it was.", "In our tests the cohesive energies of 22 transition metals missed by 0.4 eV per atom on average, and a compound carries its elements' errors in proportion.", "The states at the Fermi level are averaged over about 0.1 eV.", "A label such as Mg1 counts that element's sites, in the structure's order.", "The formation energy is relative to hcp Mg, ω-Zr (lower in r²SCAN than its usual form) and hcp Zn.", "Our list of phases has no other structure of this formula, so none was compared."], "structure": {"cell": {"a": 4.447, "c": 17.773}, "sites": [["Mg", "1a", 0, 0, 0], ["Mg", "2g", 0, 0, 0.2537], ["Zr", "1c", 0.5, 0.5, 0], ["Zr", "1d", 0.5, 0.5, 0.5], ["Zr", "2h", 0.5, 0.5, 0.2547], ["Zr", "4i", 0, 0.5, 0.1268], ["Zr", "4i", 0, 0.5, 0.381], ["Zn", "1b", 0, 0, 0.5]], "relaxed_in": "r²SCAN", "before_relaxation": {"source": "a calculated one from the Alexandria database", "space_group": "P4/mmm", "cell": {"a": 4.446, "c": 17.808}, "sites": [["Mg", "1a", 0, 0, 0], ["Mg", "2g", 0, 0, 0.2531], ["Zr", "1c", 0.5, 0.5, 0], ["Zr", "1d", 0.5, 0.5, 0.5], ["Zr", "2h", 0.5, 0.5, 0.2542], ["Zr", "4i", 0, 0.5, 0.1266], ["Zr", "4i", 0, 0.5, 0.3801], ["Zn", "1b", 0, 0, 0.5]]}}, "values": {"formation_energy_eV_per_atom": 0.006, "energy_above_hull_meV_per_atom": 55, "cohesive_energy_eV_per_atom": 4.67, "band_gap_eV": 0.0, "states_at_fermi_level_per_eV_per_atom": 0.9, "unenhanced_sommerfeld_coefficient_mJ_per_K2_per_mol_of_atoms": 2.12, "density_g_per_cm3": 5.82, "volume_Å3_per_atom": 21.97, "magnetic_order": "none", "dimensions_of_bonding": 3, "is_polar": false, "nearest_neighbours_Å": {"Zr–Zn": 3.07, "Zr–Zr": 3.07, "Mg–Zr": 3.14}, "neighbours": {"Mg1 and Mg2": "12 Zr at 3.14 to 3.17 Å [cuboctahedron]", "Zr1, Zr3 and Zr4": "4 Mg at 3.14 to 3.17 Å and 8 Zr at 3.14 to 3.18 Å [cuboctahedron]", "Zr2": "8 Zr at 3.07 Å and 4 Zn at 3.14 Å [cuboctahedron]", "Zr5": "8 Zr (2 at 3.07, 4 at 3.14 and 2 at 3.16 Å), 2 Zn at 3.07 Å and 2 Mg at 3.17 Å [cuboctahedron]", "Zn": "12 Zr (8 at 3.07 and 4 at 3.14 Å) [cuboctahedron]"}, "lowest_mixture_of_other_formulas": [{"formula": "Zr", "share_of_atoms": 0.5}, {"formula": "MgZr", "space_group": "P4/nmm", "share_of_atoms": 0.375, "formation_energy_eV_per_atom": -0.023, "structure_is_from": "OQMD"}, {"formula": "ZrZn", "space_group": "Pm-3m", "share_of_atoms": 0.125, "formation_energy_eV_per_atom": -0.322, "structure_is_from": "the Materials Project"}], "energy_above_that_mixture_meV_per_atom": 55}, "notes_on_the_results": {"notes": ["No lower state came from starting with parallel or opposed spins. The first, coarse run had moments, which died in the relaxation."]}, "run_times": {"relaxation_and_ground_state": ["The learned potential PET-MAD, first guess at the structure, which DFT may not use (16 atoms): 12 s on 4 vCPUs (AMD EPYC).", "r²SCAN single point, 19 runs (16 atoms): from 14 s (98 k-points, light settings) to 38 s (98 k-points, spin-polarised, light settings) on 4 vCPUs (AMD EPYC), summing to 9.4 min.", "r²SCAN single point, 5 runs (16 atoms): from 15 s (98 k-points, spin-polarised, light settings) to 30 s (676 k-points) on 16 vCPUs (AMD EPYC), summing to 1.8 min.", "r²SCAN relaxation, 2 runs (16 atoms, 128 k-points, spin-polarised, 5 steps): 20 to 34 s each on 16 vCPUs (AMD EPYC).", "r²SCAN single point with band energies (16 atoms, 243 k-points, bands at 77 k-points): 15 s on 16 vCPUs (AMD EPYC).", "Together these used 85 vCPU-minutes."]}}